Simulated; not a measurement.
{"formula": "C16H16CuN2S4", "space_group": "P2_1/c", "property": "band gap", "method": {"name": "HSE06, without phonons or spin–orbit coupling", "program": "dft", "known_error": "In our tests on 44 magnetic insulators of 3d metals, HSE06 missed the measured gap, mostly an edge of absorption, by 0.7 eV on average, and was usually too wide."}, "notes": ["The least direct gap is taken within one spin.", "Coordinates of k are in the reciprocal axes of the conventional cell.", "The remaining notes are on the crystal's structure and ground state.", "r²SCAN+rVV10 can choose the wrong magnetic order, or give one to a crystal that really has none."], "caution": "The crystal's structure or ground state is in some doubt; see the notes after the results.", "values": {"band_gap_eV": 2.01, "gap_type": "between opposite spins", "valence_top_at": "Γ", "conduction_bottom_at": "zone-boundary point k = (0.5, 0.5, 0)", "least_direct_gap_eV": 2.94, "least_direct_gap_at": "Γ", "sizes_of_the_largest_moments_within_atomic_spheres_μB": {"Cu": 0.46}}, "structure": {"cell": {"a": 7.22, "b": 6.594, "c": 18.596, "beta": 101.16}, "sites": [["N", "4e", 0.4917, 0.2265, 0.1156], ["H", "4e", 0.031, 0.25, 0.7093], ["H", "4e", 0.0715, 0.2155, 0.3447], ["H", "4e", 0.2104, -0.013, 0.657], ["H", "4e", 0.2987, 0.0648, 0.9261], ["H", "4e", 0.315, 0.5755, 0.9176], ["H", "4e", 0.3995, 0.499, 0.8381], ["H", "4e", 0.4346, 0.737, 0.2388], ["H", "4e", 0.4519, 0.5226, 0.0741], ["Cu", "2a", 0, 0, 0], ["C", "4e", 0.1283, 0.1519, 0.7453], ["C", "4e", 0.1516, 0.1724, 0.8211], ["C", "4e", 0.23, 0.0046, 0.7159], ["C", "4e", 0.2778, 0.0486, 0.8671], ["C", "4e", 0.3276, 0.157, 0.0787], ["C", "4e", 0.3561, 0.6209, 0.2615], ["C", "4e", 0.3803, 0.5956, 0.337], ["C", "4e", 0.4391, 0.5683, 0.8921], ["S", "4e", 0.1609, 0.1939, 0.5247], ["S", "4e", 0.2629, 0.5932, 0.5818]], "relaxed_in": "r²SCAN+rVV10", "starting_structure": "a measured one from the Crystallography Open Database"}, "ground_state": {"method": "r²SCAN+rVV10", "program": "dft", "energy_above_hull_meV_per_atom": 183, "band_gap_eV": 0.84, "magnetic_order": "ferromagnetic", "kind_of_order_is_decided_in_this_method": false}, "notes_on_the_results": {"notes": ["The valence top is in the majority spin, and the conduction bottom in the other.", "The remaining notes are on the crystal's structure and ground state.", "Its volume ends 5% smaller than in the measured structure from which it began. The calculation leaves out thermal and zero-point expansion.", "The magnetic order is undecided, since the lowest states are too close to rank with confidence.", "The gap depends on the order: in r²SCAN+rVV10 and on the same k-points, another state, with opposed spins and no net moment, has a gap that is 0.09 eV wider."]}, "run_times": {"this_property": ["HSE06 single point with band energies (78 atoms, 12 k-points, bands at 7 k-points, spin-polarised): 2.6 min on 32 vCPUs (Intel Xeon)."]}}